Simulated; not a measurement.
{"formula": "Rb3ZnCl5", "space_group": "I4/mcm", "property": "band gap", "method": {"name": "HSE06, without phonons or spin–orbit coupling, but for the values that name the coupling", "program": "dft"}, "notes": ["Coordinates of k are in the reciprocal axes of the conventional cell."], "values": {"band_gap_eV": 5.76, "gap_type": "indirect", "valence_top_at": "zone-boundary point k = (0, 0, 1)", "conduction_bottom_at": "Γ", "least_direct_gap_eV": 5.81, "least_direct_gap_at": "Γ", "band_gap_with_spin_orbit_eV": 5.75}, "structure": {"cell": {"a": 8.656, "c": 14.056}, "sites": [["Rb", "4a", 0, 0, 0.25], ["Rb", "8h", 0.159, 0.659, 0], ["Zn", "4b", 0, 0.5, 0.25], ["Cl", "4c", 0, 0, 0], ["Cl", "16l", 0.1469, 0.6469, 0.3467]], "relaxed_in": "r²SCAN+rVV10", "starting_structure": "a calculated one from the Alexandria database"}, "ground_state": {"method": "r²SCAN+rVV10", "program": "dft", "energy_above_hull_meV_per_atom": 0, "band_gap_eV": 4.95, "magnetic_order": "none"}, "notes_on_the_results": {"notes": ["The gap with spin–orbit coupling is HSE06's, less the 0.01 eV that the coupling takes from the gap in r²SCAN on this structure."], "on_the_method": {"known_error": "In our tests on ten ionic halides to which it gave 4 to 6 eV, HSE06 was 1.1 to 2.6 eV narrower than the measured band gap."}}, "run_times": {"this_property": ["HSE06 single point with band energies (18 atoms, 16 k-points, bands at 3 k-points): 37 s on 16 vCPUs (Intel Xeon).", "r²SCAN single point, 2 runs (18 atoms): 6 s (16 k-points) and 19 s (75 k-points) on 4 vCPUs (Intel Xeon).", "r²SCAN single point with band energies, 2 runs (18 atoms, 16 k-points): 10 s (bands at 37 k-points) and 17 s (bands at 26 k-points) on 16 vCPUs (Intel Xeon).", "r²SCAN+SOC single point with band energies (18 atoms, 16 k-points, with a search for the band edges over many further k-points): 15 s on 16 vCPUs (AMD EPYC).", "Together these used 23 vCPU-minutes.", "Of these, the runs added for a study of the band edges with spin–orbit coupling (methods run: r²SCAN, r²SCAN+SOC) used 13 vCPU-minutes.", "A calculation may also rest on runs that weren't added for it."]}}